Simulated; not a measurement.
{"formula": "Y4Ni3Pt", "space_group": "Pm", "property": "surface energy and work function", "of": {"face": "(1 0 0)", "terminations": ["half a plane of YNi, with YNi at 1.31 Å and Ni at 2.63 Å beneath it as cut", "half a plane of YNi, with YPt at 1.49 Å beneath it as cut"]}, "method": {"name": "r²SCAN on a slab", "program": "dft", "known_error": "In our r²SCAN tests, work functions were 0.2 eV too low on average and up to 0.7 (37 faces of 16 crystals), and five elements' mean surface energies within 21% of measurement; compounds' are untested."}, "notes": ["The slab has no spin, so any moment that Ni would take up at the face is left out.", "The surface stress is rough: in our test on one face of a metal, it went from 0.8 to 1.9 N/m with the mesh and the thickness.", "The cut leaves half of one plane on each side, and a face that ends in a whole plane can have very different values.", "The cut breaks 18.3 Y–Ni (2.84 to 3.04 Å), 16.6 Y–Y (3.57 to 3.62 Å), 5.0 Y–Pt (2.94 to 2.98 Å) and 3.3 Ni–Pt (2.63 Å) bonds per nm², for the two new faces together.", "The slab's two sides differ, so its energy and stress are their means, and any pair of numbers is in the order of the terminations.", "The slab is bare and stoichiometric. A learned potential (PET-OMat) chose its cut and starting positions, from which r²SCAN relaxed it, with its middle held. A reconstruction may have been missed, and no other thickness was tried.", "The values leave out spin–orbit coupling."], "structure": {"cell": {"a": 5.499, "b": 4.189, "c": 7.177, "beta": 89.97}, "sites": [["Y", "1a", 0, 0, 0], ["Y", "1a", 0.2354, 0, 0.5078], ["Y", "1b", 0.4976, 0.5, 0.1418], ["Y", "1b", 0.7301, 0.5, 0.6455], ["Ni", "1a", 0.4849, 0, 0.8588], ["Ni", "1a", 0.7277, 0, 0.3664], ["Ni", "1b", 0.25, 0.5, 0.7906], ["Pt", "1b", -0.002, 0.5, 0.2848]], "relaxed_in": "r²SCAN", "starting_structure": "a calculated one from the Open Quantum Materials Database", "slab": {"atoms": 48, "thickness_A": 16.5, "surface_cell": {"a": 4.19, "b": 14.35, "gamma": 90.0}}}, "values": {"mean_surface_energy_J_per_m2": 1.31, "work_function_eV": [3.1, 3.2], "mean_tensile_surface_stress_averaged_over_directions_N_per_m": 1.0, "outer_atoms_move_out_from_slab_middle_A": [{"Y": -0.09, "Ni": -0.31}, {"Y": -0.04, "Ni": -0.29}]}, "ground_state": {"method": "r²SCAN", "program": "dft", "energy_above_hull_meV_per_atom": 1, "magnetic_order": "none"}, "notes_on_the_results": {"notes": ["Another cut of this face gives 1.23 J/m², as the mean of its two sides."]}, "run_times": {"this_property": ["The learned potential PET-OMat, first guess at the structure, which DFT may not use (8 atoms): 8 s on 4 vCPUs (AMD EPYC).", "The learned potential PET-OMat, screening and relaxations of candidate slabs, 3 runs (at most 112 atoms): from 47 s (1 face) to 5.1 min (15 faces) on 16 vCPUs (AMD EPYC), summing to 6.7 min.", "r²SCAN relaxation in a fixed cell, 6 runs (cell with vacuum): from 35 s (16 atoms, 63 k-points, 5 steps) to 5.4 min (48 atoms, 27 k-points, 5 steps) on 16 vCPUs (Intel Xeon), summing to 13 min.", "r²SCAN single point, 11 runs: from 22 s (8 atoms, 1,248 k-points) to 2.6 min (48 atoms, 52 k-points, cell with vacuum) on 16 vCPUs, summing to 14 min.", "Together these used 9.1 vCPU-hours.", "These runs were for 6 cuts of its faces together."]}}